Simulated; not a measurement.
{"formula": "SrBiO3", "space_group": "P2_1/c", "property": "barrier to an ion's migration", "of": {"ion": "Sr", "charge": 2, "mechanism": "vacancy", "path": "the easiest"}, "method": {"name": "r²SCAN in a supercell, on paths from nudged elastic bands in the learned potential PET-MAD", "program": "The DFT code, with UPET 0.3.1 and ASE 3.30 for the paths", "known_error": "For doubly charged ions in crystals without moments we have compared only four barriers with measurements, which plain r²SCAN missed by 0.1 to 0.3 eV, three of them too low."}, "notes": ["The barrier is the least energy, above the lowest form of one isolated vacancy, at which the hops that were found join into an endless path. The energy to make the vacancy, its binding to other defects, and zero-point motion are left out.", "The supercell has 80 atoms and repeats every 11.9 Å, with the crystal's lattice held. The vacancy is made by removing Sr²⁺, against a uniform background charge, so no polaron goes with it.", "The potential's own values and the size corrections come from structures that the learned potential PET-MAD relaxed and DFT didn't. The potential was trained on r²SCAN, and has no notion of charge.", "Each energy has its own size correction, for the strain between the defect and its periodic copies, which the potential finds in a cell of 320 atoms. By a sum over point charges, the charge's interaction with its copies makes the barrier too high by about 0.8 eV divided by the static permittivity, which wasn't calculated.", "Fixed settings of the search for hops, unless a run says otherwise: BFGS relaxes the defect's forms to 0.015 eV/Å or for 150 steps, whichever comes first. A band starts with 5 to 9 images between its ends, and has springs of 1 eV/Å² and the improved tangent. FIRE moves it to 0.3 eV/Å or for 25 steps, and then, with its top image climbing and looser limits for the others, to 0.04 eV/Å or for 80 steps. A band that passes a resting place is split there. A top image that hasn't settled is then moved on its own, by BFGS. A hop is given up if its ends relax to other places, if over 0.12 eV/Å is left on its top image, or if an atom jumps over 2.2 Å between images. In a larger cell BFGS relaxes each form and saddle to 0.01 eV/Å or for 110 steps, with a saddle kept from moving along its band. Any band still running 120 minutes into the search is stopped, and so is any relaxation at 180 minutes.", "Fixed settings of DFT's correction of a hop: it takes up to 10 quasi-Newton steps, which start from the potential's force constants and move no atom over 0.2 Å. They end once the next is predicted to change the energy by under 0.02 eV, or 0.06 after the last that is allowed, and that change is added. A saddle whose first forces reach 0.15 eV/Å (rms) is also tested by a step off it, if any step is left.", "The values leave out spin–orbit coupling.", "The remaining notes are on the crystal's structure and ground state.", "With spin–orbit coupling a gap in r²SCAN is usually too narrow, so it needn't be nearer the real one than the gap without."], "caution": "Some of these results are doubtful; see the notes after them.", "values": {"barrier_eV": 2.09, "path_crosses_the_crystal": "along b", "hops_calculated_in_DFT": [{"between": "two Sr sites", "length_Å": 4.39, "direction": "along ⟨110⟩", "saddle_above_the_lowest_form_eV": 2.09}, {"between": "two Sr sites", "length_Å": 4.31, "saddle_above_the_lowest_form_eV": 2.23}, {"between": "two Sr sites", "length_Å": 4.28, "saddle_above_the_lowest_form_eV": 2.23}, {"between": "two Sr sites", "length_Å": 4.15, "direction": "along ⟨110⟩", "saddle_above_the_lowest_form_eV": 2.39}], "neighbours_of_the_moving_ion": {"at_the_limiting_saddle": "4 O at 2.37 to 2.49 Å and 4 Bi at 3.20 to 3.29 Å", "nearest_other_atom_there": "O at 3.24 Å", "nearest_O_there_had_they_not_moved": "1.68 to 2.61 Å", "nearest_O_when_it_is_on_its_lattice_site": "6 at 2.50 to 2.82 Å"}, "size_correction_in_the_barrier_eV": -0.05, "by_the_learned_potential_alone": {"barrier_eV": 2.17, "energies_along_the_limiting_hop_without_size_correction_eV": [0.0, 0.18, 0.74, 1.68, 2.22, 1.91, 1.31, 0.9, 0.57, 0.22, 0.01], "limiting_hop_bows_by_Å": 0.4}}, "structure": {"cell": {"a": 5.947, "b": 6.128, "c": 10.363, "beta": 124.94}, "sites": [["Sr", "4e", 0.2366, 0.0502, 0.7507], ["Bi", "2a", 0, 0, 0], ["Bi", "2d", 0.5, 0, 0.5], ["O", "4e", 0.1298, 0.2154, 0.4413], ["O", "4e", 0.2345, 0.6932, 0.4476], ["O", "4e", 0.3419, 0.0417, 0.2376]], "relaxed_in": "r²SCAN", "starting_structure": "a measured one from the Crystallography Open Database"}, "ground_state": {"method": "r²SCAN", "program": "dft", "energy_above_hull_meV_per_atom": 0, "magnetic_order": "none"}, "notes_on_the_results": {"notes": ["On the potential's vacancy and saddle, r²SCAN found forces of 0.14 eV/Å (rms). Relaxing them in r²SCAN moved atoms by up to 0.14 Å. That took 1 step for the vacancy and 2 steps for the saddle.", "Joining hops into one network in all three directions takes 2.23 eV, by a calculation that rests partly on structures which only the potential relaxed.", "In the supercell the potential has 2.22 eV for the saddle that limits its own easiest path, and on the same structures, with no atom moved, a second potential, PET-OMat, has 2.42 eV.", "The search follows a limited number of forms and hops, and can miss a lower path. Of 8 candidate hops, 4 were followed to a saddle.", "The remaining notes are on the crystal's structure and ground state.", "Learned potentials relaxed some other structures of this formula and put them higher, and DFT didn't calculate them, so one may still be lower.", "At its size, the gap in r²SCAN is typically 20 to 40% too narrow, by our tests, and can be under half the real one."]}, "run_times": {"this_property": ["The learned potential PET-MAD, relaxations and nudged elastic bands for a vacancy's hops (79 atoms, at least 4 paths, minima and saddles relaxed again with 319 atoms): 4.5 min on 16 vCPUs (Intel Xeon).", "The learned potential PET-MAD, finite-difference Hessian to precondition DFT's steps, 5 runs (79 atoms): 91 s to 1.8 min each on 4 vCPUs (AMD EPYC), summing to 8.1 min.", "r²SCAN single point, 17 runs (79 atoms, 4 k-points, charged cell): 14 to 20 s each on 16 vCPUs (AMD EPYC), summing to 4.6 min.", "Together these used 3.0 vCPU-hours."]}}